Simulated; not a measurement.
{"formula": "Pb2YSbO6", "space_group": "C2/c", "property": "phonon spectrum", "method": {"name": "harmonic phonons by finite displacements in r²SCAN", "program": "The DFT code for the forces and phonopy 4.13 for the interpolation, with our own scripts for the force constants and sums", "known_error": "In our tests of r²SCAN on insulators without moments, the highest optical frequency at Γ, without any longitudinal shift, was typically 1.3% from the measured one (91 crystals) and the entropy at 298 K 1.2% (62), with nine in ten within about 6 and 4%, but one soft polar mode was 30% too low."}, "notes": ["The force constants are from frozen waves at 6 distinct wavevectors, on a superlattice that is at least 11 Å across.", "The LO–TO splitting is from Born charges and ε∞ found by perturbation theory with r²SCAN.", "The sums over the modes are given whether or not the crystal survives to each temperature, and leave out anharmonicity and thermal expansion.", "An instability between the calculated wavevectors could be missed, as could a weak one to a uniform strain.", "The Debye temperature is that of a Debye spectrum with the same mean frequency, and can lie far from the usual one, which rests on the sound waves.", "The dispersion's lines are in the reciprocal axes of the conventional cell, and run from Γ up to the wave that doubles the primitive cell. A point with * is interpolated, which is least sure for the lowest branches, and can make a real mode imaginary. At ζ = 0 the longitudinal modes have their shift for that direction.", "Wavevectors q are in the reciprocal axes of the conventional cell.", "The vibrations are calculated without spin–orbit coupling, which can shift them with such heavy atoms.", "The remaining notes are on the crystal's structure and ground state.", "The gap in r²SCAN is typically 20 to 30% too narrow, by our tests.", "With spin–orbit coupling a gap in r²SCAN is usually too narrow, so it needn't be nearer the real one than the gap without."], "structure": {"cell": {"a": 10.228, "b": 5.858, "c": 10.189, "beta": 108.61}, "sites": [["Pb", "8f", 0.1325, 0.2134, 0.6274], ["Y", "4e", 0, 0.2531, 0.25], ["Sb", "4c", 0.25, 0.25, 0], ["O", "8f", 0.1006, 0.204, 0.085], ["O", "8f", 0.149, 0.0363, 0.85], ["O", "8f", 0.157, 0.4853, 0.3844]], "relaxed_in": "r²SCAN", "starting_structure": "a measured one from the Crystallography Open Database"}, "values": {"has_imaginary_modes": false, "highest_frequency_cm-1": 732, "optical_frequencies_at_gamma_cm-1": [49, 52, 53, 58, 67, 68, 69, 75, 77, 78, 84, 96, 112, 144, 146, 153, 178, 185, 189, 192, 201, 201, 204, 210, 211, 218, 228, 232, 243, 249, 256, 293, 299, 303, 309, 313, 317, 319, 328, 342, 344, 345, 359, 424, 436, 527, 534, 548, 550, 572, 592, 597, 602, 625, 710, 712, 732], "frequencies_at_zone_boundary_cm-1": {"q = (1, 0, 0)": [29, 51, 52, 55, 56, 60, 64, 64, 66, 67, 70, 80, 93, 101, 112, 125, 138, 152, 158, 173, 181, 191, 200, 203, 206, 209, 210, 218, 226, 227, 230, 249, 265, 273, 290, 294, 312, 316, 316, 322, 339, 344, 350, 350, 414, 426, 427, 445, 520, 534, 556, 577, 580, 593, 621, 621, 652, 704, 712, 718], "q = (0, 0, 1/2)": [38, 38, 42, 42, 60, 60, 64, 64, 74, 74, 75, 75, 83, 83, 129, 129, 133, 133, 141, 141, 184, 184, 199, 199, 206, 206, 214, 214, 235, 235, 251, 251, 253, 253, 302, 302, 302, 302, 316, 316, 323, 323, 347, 347, 399, 399, 437, 437, 534, 534, 544, 544, 587, 587, 608, 608, 690, 690, 727, 727], "q = (1/2, 1/2, 0)": [38, 49, 53, 56, 57, 60, 61, 65, 68, 69, 81, 87, 113, 122, 130, 133, 135, 143, 155, 162, 165, 183, 183, 196, 198, 198, 212, 221, 221, 236, 239, 242, 262, 267, 296, 310, 313, 320, 324, 329, 330, 339, 345, 353, 408, 425, 440, 454, 535, 536, 556, 564, 582, 596, 606, 616, 676, 701, 709, 716], "q = (1/2, 1/2, 1/2)": [40, 44, 55, 57, 58, 61, 61, 64, 64, 68, 74, 99, 107, 109, 110, 134, 138, 144, 153, 172, 182, 185, 187, 195, 203, 206, 209, 216, 221, 229, 239, 247, 258, 268, 297, 301, 315, 320, 328, 330, 334, 335, 341, 348, 412, 431, 436, 452, 524, 538, 549, 579, 584, 595, 608, 621, 662, 709, 709, 716], "q = (1, 0, 1/2)": [50, 50, 56, 56, 61, 61, 62, 62, 69, 69, 78, 78, 97, 97, 124, 124, 144, 144, 161, 161, 183, 183, 200, 200, 203, 203, 216, 216, 222, 222, 247, 247, 269, 269, 293, 293, 313, 313, 323, 323, 337, 337, 352, 352, 420, 420, 435, 435, 534, 534, 559, 559, 588, 588, 619, 619, 680, 680, 717, 717]}, "dispersion_cm-1": {"(ζ, 0, 0)": {"ζ = 0": [0, 0, 0, 49, 52, 53, 67, 67, 68, 69, 77, 78, 84, 84, 112, 117, 144, 146, 157, 178, 185, 189, 192, 201, 201, 210, 211, 215, 228, 232, 243, 247, 256, 260, 293, 300, 303, 313, 317, 319, 328, 342, 344, 344, 359, 424, 425, 436, 527, 534, 548, 550, 577, 592, 602, 624, 669, 710, 712, 732], "ζ = 1/2*": [36, 37, 50, 53, 57, 58, 65, 66, 69, 70, 74, 77, 84, 102, 121, 125, 136, 143, 149, 168, 183, 188, 189, 199, 199, 206, 214, 219, 228, 241, 242, 246, 263, 264, 290, 302, 308, 309, 317, 319, 335, 336, 344, 356, 386, 423, 430, 440, 525, 541, 550, 560, 580, 590, 604, 623, 681, 684, 718, 727], "ζ = 1": [29, 51, 52, 55, 56, 60, 64, 64, 66, 67, 70, 80, 93, 101, 112, 125, 138, 152, 158, 173, 181, 191, 200, 203, 206, 209, 210, 218, 226, 227, 230, 249, 265, 273, 290, 294, 312, 316, 316, 322, 339, 344, 350, 350, 414, 426, 427, 445, 520, 534, 556, 577, 580, 593, 621, 621, 652, 704, 712, 718]}, "(0, ζ, 0)": {"ζ = 0": [0, 0, 0, 49, 53, 58, 58, 67, 68, 69, 75, 77, 78, 96, 103, 112, 146, 149, 153, 178, 185, 189, 194, 201, 201, 204, 210, 218, 228, 232, 243, 249, 254, 262, 295, 299, 306, 309, 313, 317, 328, 342, 344, 345, 359, 403, 436, 457, 527, 534, 548, 550, 572, 596, 597, 625, 663, 710, 718, 732], "ζ = 1/2*": [44, 49, 52, 55, 56, 59, 63, 64, 65, 76, 77, 89, 95, 124, 127, 135, 140, 143, 165, 167, 172, 174, 186, 197, 202, 205, 211, 212, 224, 227, 241, 244, 264, 265, 303, 304, 306, 318, 323, 328, 330, 345, 348, 354, 413, 417, 439, 454, 528, 542, 550, 577, 584, 592, 596, 622, 675, 703, 711, 713], "ζ = 1": [29, 51, 52, 55, 56, 60, 64, 64, 66, 67, 70, 80, 93, 101, 112, 125, 138, 152, 158, 173, 181, 191, 200, 203, 206, 209, 210, 218, 226, 227, 230, 249, 265, 273, 290, 294, 312, 316, 316, 322, 339, 344, 350, 350, 414, 426, 427, 445, 520, 534, 556, 577, 580, 593, 621, 621, 652, 704, 712, 718]}, "(0, 0, ζ)": {"ζ = 0": [0, 0, 0, 49, 52, 53, 61, 67, 68, 69, 77, 78, 81, 84, 112, 127, 144, 146, 153, 178, 185, 189, 192, 201, 201, 204, 210, 211, 225, 232, 243, 249, 256, 266, 293, 303, 304, 313, 317, 319, 321, 342, 344, 345, 359, 424, 433, 436, 527, 534, 548, 550, 581, 592, 602, 613, 680, 710, 712, 732], "ζ = 1/4*": [23, 24, 43, 46, 50, 56, 62, 64, 68, 70, 76, 80, 82, 84, 117, 126, 140, 141, 147, 165, 180, 187, 194, 200, 204, 206, 208, 225, 228, 230, 242, 250, 255, 263, 295, 303, 303, 313, 314, 318, 320, 329, 345, 347, 377, 416, 435, 438, 529, 535, 546, 547, 583, 591, 604, 612, 683, 700, 721, 731], "ζ = 1/2": [38, 38, 42, 42, 60, 60, 64, 64, 74, 74, 75, 75, 83, 83, 129, 129, 133, 133, 141, 141, 184, 184, 199, 199, 206, 206, 214, 214, 235, 235, 251, 251, 253, 253, 302, 302, 302, 302, 316, 316, 323, 323, 347, 347, 399, 399, 437, 437, 534, 534, 544, 544, 587, 587, 608, 608, 690, 690, 727, 727]}}, "density_of_states": {"bin_width_cm-1": 40, "percent_of_modes": [1, 17, 5, 7, 9, 11, 5, 7, 9, 1, 5, 2, 0, 5, 5, 3, 1, 4, 1]}, "mean_frequency_cm-1": 286, "mean_frequency_by_element_cm-1": {"Pb": 74, "Y": 194, "Sb": 238, "O": 380}, "debye_temperature_of_the_mean_frequency_K": 549, "widest_gap_cm-1": 63, "branch_groups": [{"branches": 34, "range_cm-1": [0, 273], "kinetic_energy_percent": {"O": 37, "Pb": 35, "Y": 17, "Sb": 11}}, {"branches": 14, "range_cm-1": [290, 457], "kinetic_energy_percent": {"O": 85, "Sb": 13}}, {"branches": 8, "range_cm-1": [520, 625], "kinetic_energy_percent": {"O": 96}}, {"branches": 4, "range_cm-1": [652, 732], "kinetic_energy_percent": {"O": 97}}], "zero_point_energy_meV_per_atom": 53.2, "vibrational_free_energy_meV_per_atom": {"50 K": 53, "100 K": 49, "200 K": 35, "298 K": 11, "600 K": -98, "1000 K": -301}, "vibrational_entropy_J_per_K_mol_atoms": {"50 K": 3.5, "100 K": 9.1, "200 K": 18.9, "298 K": 26.6, "600 K": 42.2, "1000 K": 54.5}, "isochoric_heat_capacity_J_per_K_mol_atoms": {"50 K": 5.6, "100 K": 11.0, "200 K": 17.5, "298 K": 20.6, "600 K": 23.6, "1000 K": 24.4}, "isochoric_specific_heat_at_298_K_J_per_g_K": 0.285, "mean_on_site_force_constant_N_per_m": {"Pb": 95, "Y": 228, "Sb": 540, "O": 169}, "rms_displacement_along_one_axis_at_298_K_Å": {"Pb": 0.1, "Y": 0.07, "Sb": 0.058, "O": 0.101}, "rms_displacement_along_one_axis_at_0_K_Å": {"Pb": 0.036, "Y": 0.035, "Sb": 0.029, "O": 0.062}, "rms_displacement_by_axis_at_298_K_Å": {"Pb": {"a": 0.106, "b": 0.096, "c": 0.098}, "Y": {"a": 0.071, "b": 0.071, "c": 0.069}, "Sb": {"a": 0.06, "b": 0.059, "c": 0.057}, "O": {"a": 0.105, "b": 0.099, "c": 0.1}}}, "ground_state": {"method": "r²SCAN", "program": "dft", "energy_above_hull_meV_per_atom": 12, "magnetic_order": "none"}, "notes_on_the_results": {"notes": ["The optical frequencies at Γ are without the shift of the longitudinal modes, which takes none above the highest.", "The zone's boundary is listed only where a wave doubles the cell. The softest mode there has 63% of its kinetic energy on O and 35% on Pb. O moves furthest."]}, "run_times": {"this_property": ["r²SCAN single point (20 atoms, 72 k-points): 22 s on 4 vCPUs (AMD EPYC).", "r²SCAN single point, 145 runs: from 9 s (20 atoms, 72 k-points) to 37 s (40 atoms, 36 k-points) on 16 vCPUs (AMD EPYC), summing to 57 min.", "r²SCAN DFPT permittivity and Born charges with their ground state (20 atoms, 32 k-points, further k-points of its own for the field's response): 20 s on 16 vCPUs (AMD EPYC).", "phonopy, phonon spectrum and thermal properties from given force constants (20 atoms): 11 s on 4 vCPUs (AMD EPYC).", "phonopy, phonon density of states from given force constants (20 atoms): 6 s on 4 vCPUs (AMD EPYC).", "phonopy, phonon dispersion from given force constants (20 atoms): 2 s on 4 vCPUs (AMD EPYC).", "Together these used 15 vCPU-hours."]}}